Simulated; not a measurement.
{"material": "amorphous SiO₂/largely crystalline HfO₂ with an oxide layer of 75% Te and 25% Zr", "family": "dipole layers between amorphous silica and largely crystalline hafnia", "design": {"dopant": "Te", "codopant": "Zr", "share": 25}, "added_cations_1e14_per_cm2": {"Te": 5.44, "Zr": 1.81}, "method": "Learned potentials made this structure. NEP89 quenched the two films, and PET-MAD relaxed them, and then, with every mass set to 25 u, melted the middle of the stack at 5000 K, held it at 3200 K for 4.5 ps, cooled it to 1400 K in 9 ps and then to 100 K, and relaxed it. r²SCAN at 500 eV (PAW, Γ point, dipole correction) then relaxed it for up to 12 steps, towards 0.12 eV/Å. Atoms tagged 0 stayed where the potentials put them, and those tagged 2 moved as one body. The undoped stacks' and crystalline oxides' values were calculated beforehand in the DFT code, with the same PAW files. A threshold shift is the vacuum step of a blank, which is the same stack with a layer of HfO₂, less this stack's.", "check_against_measurements": "This method missed its check: for six elements, differences between mean shifts were 0.32 V off, where 0.25 was allowed and predicting no change gives 0.44. That supports a large change's direction, and not its size. The other quantities are unchecked. No measured shift was compared for Te. No measured shift was compared for Zr.", "limits": "There is no silicon channel, gate metal or fixed charge, and the layer was put at the interface by hand. The potentials have no explicit long-range electrostatics. PET-MAD's energies favour large dipoles more than r²SCAN's do, so it probably exaggerates differences between layers. The slab's free faces can set its gap. The melt's height is fixed by an assumed volume for each oxide, which the added thickness mostly repeats.", "note": "This is one small glass. Its step scatters from glass to glass by 0.6 to 1.2 V, depending on the layer, so only the mean of many is a prediction. A state's shares are as the DFT code divides it among the atoms, and another division would give other shares.", "zero_of_the_shifts": "The blank only adds HfO₂ to HfO₂, which should shift nothing, yet its vacuum step lies 0.26 ± 0.05 V from that of the stack with no layer, for an unknown cause. So the zero of these shifts is unsure by about that much, and those from the blank were mostly more negative than the measured ones.", "threshold_shift_of_all_cells_V": {"mean": -0.697, "standard_error": 0.067, "cells": 126, "mean_from_the_stack_with_no_layer": -0.439}, "r2SCAN": {"vacuum_step_hafnia_less_silica_eV": -1.396, "slab_gap_eV": 2.651, "highest_filled_state_shares": {"O": 0.96, "Si": 0.04, "Hf": 0.0, "Te": 0.0, "Zr": 0.0}, "lowest_empty_state_shares": {"O": 0.45, "Si": 0.01, "Hf": 0.01, "Te": 0.51, "Zr": 0.02}, "threshold_shift_V": -0.148, "largest_force_left_eV_per_angstrom": 0.041, "dopants": {"Te": {"effective_coordination_number": 3.25, "oxygen_bond_angstrom": 1.931, "share_of_its_oxygens_on_Si": 0.25, "share_of_its_oxygens_on_Hf": 0.44}, "Zr": {"effective_coordination_number": 5.65, "oxygen_bond_angstrom": 2.092, "share_of_its_oxygens_on_Si": 0.08, "share_of_its_oxygens_on_Hf": 0.83}}, "Si_O_Si_bridges": 44, "oxygens_on_one_Si": 9, "O_O_bonds": 0}, "structure_from_the_learned_potentials": {"cell_angstrom": [10.5, 10.5, 30.0], "elements": "O Si Si Si O O O Si O O O O O O O Si O O Si Si O O Si O O Si O O Si O Si O Si O Si O O O Si O O O O O Si Si O O O Si O O O O Si O O Si O O O O O Si O Si O Si Si Si O O O O O Hf O Hf O O Hf Hf Hf Hf Hf O O O Hf O O O O Hf O Hf O O O O O O O O O O O O O Hf O Hf Hf O Hf Hf O O O O Hf Hf O O O Hf O O Hf O Hf Hf Hf O O O Hf O O O O Hf O O O Te Te O O O Zr O Te Zr O O Te Te O O O O O O Te O O O", "tags": "111010100110101011000100100011101000011111101111011010101000010100111010111121111111212121222221221212221222122122211111211122211122221122122121111111111111111111111111", "positions_angstrom": [[1.484, 8.251, 13.42], [6.548, 9.6, 10.453], [1.645, 7.291, 12.066], [6.634, 8.382, 7.547], [2.198, 4.0, 15.185], [3.826, 2.789, 8.862], [7.967, 9.734, 11.204], [9.465, 2.589, 8.315], [0.504, 2.255, 7.851], [7.851, 7.543, 12.918], [0.652, 7.774, 10.879], [0.215, 10.23, 7.808], [5.556, 8.626, 11.284], [9.564, 5.928, 6.127], [5.896, 0.555, 10.291], [0.152, 10.073, 6.173], [0.212, 3.29, 11.684], [6.82, 3.053, 10.741], [8.408, 1.641, 5.878], [4.251, 2.934, 7.322], [5.741, 6.997, 7.549], [6.984, 1.231, 12.566], [5.97, 5.375, 7.47], [7.142, 5.053, 6.406], [7.017, 5.47, 11.626], [5.689, 0.572, 6.14], [8.088, 7.968, 7.004], [10.138, 7.206, 8.438], [10.41, 1.9, 10.946], [3.201, 7.488, 11.618], [6.3, 4.558, 10.489], [8.391, 1.663, 7.513], [3.788, 3.321, 10.428], [6.766, 9.087, 8.989], [2.854, 0.858, 6.186], [1.548, 0.157, 5.514], [4.211, 0.313, 5.47], [1.07, 1.064, 10.07], [0.248, 6.566, 9.788], [7.136, 5.542, 14.452], [4.698, 4.657, 10.7], [8.599, 9.945, 13.768], [2.356, 3.65, 10.962], [4.683, 4.481, 7.023], [8.249, 8.426, 14.224], [4.543, 7.979, 12.319], [5.271, 6.724, 13.087], [9.259, 2.212, 9.847], [3.076, 2.492, 6.261], [9.826, 3.621, 17.737], [1.587, 5.623, 9.712], [6.43, 4.784, 8.906], [9.958, 5.42, 10.637], [9.149, 4.119, 7.918], [6.865, 6.28, 13.01], [2.651, 0.53, 7.796], [4.156, 9.07, 13.496], [9.586, 7.378, 6.904], [9.504, 0.503, 5.479], [8.792, 3.213, 5.479], [6.974, 1.133, 5.289], [4.485, 2.245, 11.511], [6.045, 9.573, 6.634], [6.036, 1.778, 11.323], [5.433, 1.809, 7.177], [8.686, 4.574, 6.424], [9.73, 0.978, 12.095], [8.324, 0.261, 12.402], [1.001, 4.654, 11.057], [1.196, 0.878, 8.43], [10.375, 4.104, 16.283], [10.424, 8.464, 6.007], [6.595, 5.246, 18.973], [8.14, 6.764, 17.165], [1.312, 2.621, 21.076], [8.239, 6.51, 19.405], [10.133, 1.268, 22.896], [3.076, 4.03, 20.582], [4.653, 1.87, 17.297], [3.132, 2.616, 19.237], [4.783, 1.355, 19.354], [10.067, 3.931, 20.637], [10.038, 9.363, 20.505], [6.528, 9.251, 20.584], [6.633, 5.047, 24.284], [9.523, 7.763, 14.967], [4.884, 8.999, 24.649], [4.908, 2.632, 21.046], [4.884, 7.631, 23.178], [8.359, 5.196, 20.9], [3.128, 3.796, 22.698], [6.632, 6.514, 22.89], [10.136, 3.796, 22.701], [10.132, 5.045, 24.287], [3.131, 1.267, 22.893], [8.068, 0.845, 18.48], [4.88, 3.75, 24.649], [1.385, 8.995, 24.65], [1.41, 7.864, 20.94], [10.132, 6.515, 22.894], [4.866, 10.404, 20.883], [1.385, 3.749, 24.661], [1.382, 0.938, 24.711], [8.382, 0.942, 24.71], [6.582, 7.826, 19.062], [8.379, 6.193, 24.708], [6.64, 3.794, 22.701], [4.884, 0.94, 24.703], [2.326, 0.236, 14.611], [4.883, 2.381, 23.177], [6.64, 9.044, 22.695], [1.465, 1.315, 19.313], [1.382, 7.63, 23.175], [1.382, 6.192, 24.708], [8.383, 7.632, 23.176], [1.562, 6.684, 19.241], [6.996, 0.555, 16.444], [3.185, 7.883, 19.028], [10.137, 0.33, 18.969], [4.861, 7.826, 21.006], [10.133, 10.292, 24.281], [3.107, 9.268, 20.572], [1.319, 10.367, 20.808], [6.994, 8.461, 15.215], [3.134, 6.516, 22.894], [6.635, 10.296, 24.28], [10.135, 9.045, 22.694], [8.205, 10.383, 20.401], [6.696, 3.804, 20.567], [8.371, 7.906, 20.988], [1.382, 2.383, 23.185], [8.385, 2.385, 23.182], [3.132, 10.292, 24.28], [8.388, 3.75, 24.659], [1.231, 5.206, 20.577], [4.879, 5.095, 20.806], [3.132, 5.044, 24.285], [6.636, 1.266, 22.89], [6.676, 2.27, 19.206], [4.884, 6.192, 24.711], [8.386, 8.999, 24.651], [6.456, 8.832, 17.092], [3.132, 9.044, 22.693], [0.677, 9.513, 16.333], [1.422, 5.689, 12.399], [6.679, 5.445, 16.401], [3.742, 4.782, 14.249], [0.963, 6.553, 17.007], [10.122, 7.723, 19.022], [0.34, 3.039, 18.861], [9.783, 8.111, 16.916], [8.476, 2.687, 21.04], [0.898, 5.472, 15.375], [4.851, 6.484, 19.375], [8.764, 2.469, 17.446], [9.447, 4.92, 18.669], [2.77, 8.823, 14.79], [5.277, 0.999, 15.816], [3.145, 5.382, 18.95], [3.111, 0.104, 19.046], [4.938, 4.447, 15.638], [2.919, 6.387, 14.861], [4.701, 9.699, 16.254], [8.425, 9.426, 17.526], [0.774, 0.797, 15.68], [1.598, 1.508, 17.128], [5.478, 6.837, 16.902], [6.18, 10.264, 18.709]]}, "structure_after_r2SCAN": {"cell_angstrom": [10.5, 10.5, 30.0], "elements": "O Si Si Si O O O Si O O O O O O O Si O O Si Si O O Si O O Si O O Si O Si O Si O Si O O O Si O O O O O Si Si O O O Si O O O O Si O O Si O O O O O Si O Si O Si Si Si O O O O O Hf O Hf O O Hf Hf Hf Hf Hf O O O Hf O O O O Hf O Hf O O O O O O O O O O O O O Hf O Hf Hf O Hf Hf O O O O Hf Hf O O O Hf O O Hf O Hf Hf Hf O O O Hf O O O O Hf O O O Te Te O O O Zr O Te Zr O O Te Te O O O O O O Te O O O", "tags": "111010100110101011000100100011101000011111101111011010101000010100111010111121111111212121222221221212221222122122211111211122211122221122122121111111111111111111111111", "positions_angstrom": [[1.429, 8.179, 13.368], [6.499, 9.564, 10.451], [1.599, 7.256, 12.018], [6.634, 8.382, 7.547], [1.973, 3.772, 14.915], [3.826, 2.789, 8.862], [7.923, 9.74, 11.181], [9.465, 2.589, 8.315], [0.504, 2.255, 7.851], [7.733, 7.499, 12.756], [0.605, 7.725, 10.837], [0.215, 10.23, 7.808], [5.513, 8.57, 11.258], [9.564, 5.928, 6.127], [5.797, 0.496, 10.316], [0.152, 10.073, 6.173], [0.202, 3.248, 11.688], [6.769, 2.968, 10.666], [8.408, 1.641, 5.878], [4.251, 2.934, 7.322], [5.741, 6.997, 7.549], [6.946, 1.212, 12.561], [5.97, 5.375, 7.47], [7.142, 5.053, 6.406], [7.026, 5.369, 11.574], [5.689, 0.572, 6.14], [8.088, 7.968, 7.004], [10.138, 7.206, 8.438], [10.392, 1.863, 10.945], [3.145, 7.429, 11.534], [6.281, 4.488, 10.458], [8.391, 1.663, 7.513], [3.765, 3.297, 10.425], [6.766, 9.087, 8.989], [2.854, 0.858, 6.186], [1.548, 0.157, 5.514], [4.211, 0.313, 5.47], [1.057, 1.038, 10.073], [0.216, 6.513, 9.761], [7.084, 5.468, 14.332], [4.685, 4.619, 10.697], [8.535, 9.874, 13.729], [2.336, 3.623, 10.958], [4.683, 4.481, 7.023], [8.11, 8.341, 14.086], [4.478, 7.905, 12.26], [5.189, 6.616, 12.979], [9.256, 2.203, 9.845], [3.076, 2.492, 6.261], [9.563, 3.395, 17.514], [1.538, 5.55, 9.666], [6.43, 4.784, 8.906], [9.925, 5.375, 10.622], [9.149, 4.119, 7.918], [6.785, 6.213, 12.91], [2.651, 0.53, 7.796], [4.07, 8.949, 13.461], [9.586, 7.378, 6.904], [9.504, 0.503, 5.479], [8.792, 3.213, 5.479], [6.974, 1.133, 5.289], [4.446, 2.232, 11.532], [6.045, 9.573, 6.634], [5.983, 1.732, 11.316], [5.433, 1.809, 7.177], [8.686, 4.574, 6.424], [9.698, 0.949, 12.099], [8.284, 0.242, 12.388], [0.962, 4.608, 11.025], [1.196, 0.878, 8.43], [10.186, 3.859, 16.083], [10.424, 8.464, 6.007], [6.272, 4.995, 18.76], [7.832, 6.589, 16.964], [0.988, 2.334, 20.85], [7.915, 6.256, 19.185], [9.79, 0.972, 22.662], [2.741, 3.747, 20.356], [4.371, 1.635, 17.054], [2.811, 2.347, 19.003], [4.449, 1.082, 19.113], [9.731, 3.663, 20.417], [9.7, 9.11, 20.304], [6.192, 8.989, 20.364], [6.29, 4.75, 24.051], [9.334, 7.59, 14.82], [4.542, 8.702, 24.415], [4.572, 2.354, 20.808], [4.542, 7.334, 22.945], [8.034, 4.923, 20.664], [2.786, 3.5, 22.465], [6.29, 6.218, 22.656], [9.794, 3.5, 22.468], [9.79, 4.749, 24.054], [2.788, 0.971, 22.66], [7.765, 0.636, 18.289], [4.538, 3.453, 24.416], [1.043, 8.699, 24.417], [1.089, 7.576, 20.731], [9.789, 6.219, 22.66], [4.529, 10.134, 20.65], [1.042, 3.452, 24.428], [1.04, 0.642, 24.477], [8.04, 0.646, 24.476], [6.247, 7.562, 18.848], [8.037, 5.897, 24.474], [6.297, 3.498, 22.468], [4.541, 0.644, 24.469], [2.232, 0.071, 14.587], [4.541, 2.084, 22.944], [6.298, 8.748, 22.462], [1.137, 1.056, 19.099], [1.04, 7.334, 22.942], [1.039, 5.896, 24.475], [8.041, 7.336, 22.943], [1.229, 6.392, 19.046], [6.766, 0.376, 16.275], [2.843, 7.603, 18.805], [9.805, 0.1, 18.783], [4.525, 7.548, 20.778], [9.79, 9.996, 24.048], [2.772, 8.989, 20.342], [0.992, 10.083, 20.585], [6.809, 8.362, 15.014], [2.792, 6.22, 22.66], [6.293, 9.999, 24.047], [9.792, 8.748, 22.461], [7.867, 10.118, 20.206], [6.356, 3.541, 20.335], [8.038, 7.634, 20.762], [1.04, 2.087, 22.951], [8.042, 2.088, 22.949], [2.79, 9.995, 24.047], [8.046, 3.454, 24.426], [0.904, 4.922, 20.379], [4.546, 4.824, 20.586], [2.789, 4.748, 24.052], [6.294, 0.97, 22.657], [6.336, 2.021, 18.975], [4.542, 5.896, 24.478], [8.044, 8.702, 24.418], [6.227, 8.574, 16.905], [2.79, 8.747, 22.46], [0.404, 9.365, 16.17], [1.39, 5.646, 12.35], [6.457, 5.232, 16.171], [3.473, 4.621, 13.994], [0.68, 6.329, 16.829], [9.819, 7.48, 18.835], [0.043, 2.809, 18.661], [9.561, 7.93, 16.756], [8.151, 2.4, 20.779], [0.681, 5.257, 15.19], [4.514, 6.209, 19.157], [8.484, 2.254, 17.241], [9.158, 4.704, 18.424], [2.71, 8.682, 14.776], [5.083, 0.814, 15.598], [2.815, 5.102, 18.74], [2.777, -0.17, 18.81], [4.788, 4.22, 15.251], [2.691, 6.144, 14.822], [4.478, 9.52, 16.045], [8.144, 9.183, 17.382], [0.562, 0.602, 15.45], [1.261, 1.326, 16.942], [5.23, 6.611, 16.611], [5.873, 10.007, 18.487]]}, "run_times": ["melt and quench of 2 cells with the learned potential PET-MAD, 64 runs (168 atoms): 2,189 to 7,628 s each on 4 vCPUs (AMD EPYC, Intel Xeon).", "r²SCAN relaxation, 128 runs (168 atoms): 124 to 956 s each on 16 vCPUs (AMD EPYC, Intel Xeon).", "HSE06 single point, 3 runs (168 atoms): 392 to 545 s each on 16 vCPUs (AMD EPYC)."]}